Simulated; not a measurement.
{"formula": "Ca2AlTiSi2O9F", "space_group": "P-1", "property": "refractive index and optical absorption", "method": {"name": "r²SCAN by independent particles, moved to HSE06's gap, without excitons, local fields, phonons or spin–orbit coupling", "program": "dft", "known_error": "In our tests on 54 crystals with direct gaps over 1.2 eV, it missed the refractive index measured below the gap by 3% on average, while Abbe numbers were about a quarter too high, and absorption near the edge was often only half the measured."}, "notes": ["The onsets share the error of HSE06's gap. In our tests on 35 oxides of early transition metals to which it gave over 4 eV, HSE06's gap was always wider than the measured one, mostly an edge of absorption, by 1.0 eV on average.", "Coordinates of k are in the reciprocal axes of the conventional cell.", "The remaining notes are on the crystal's structure and ground state.", "In a wide-gap oxide of Ti, V, Nb, Ta, Mo or W, the gap in r²SCAN is typically 0 to 15% below the measured edge of absorption, by our tests."], "values": {"refractive_index_at_long_wavelengths": 1.8, "electronic_permittivity": 3.23, "refractive_index_at_589_nm": 1.83, "refractive_index_at_589_nm_by_polarisation": {"at 42° from c": 1.79, "at 48° from a": 1.8, "at 3° from b": 1.89}, "birefringence_at_long_wavelengths": 0.083, "birefringence_at_589_nm": 0.096, "abbe_number": 36, "onset_of_direct_absorption_at_1_per_μm_eV": 4.9, "onset_above_band_gap_eV": 0.03, "onset_of_direct_absorption_at_10_per_μm_eV": 5.11, "direct_absorption_at_589_nm_per_μm": 0, "efficiency_of_an_ideal_solar_cell_0.5_μm_thick_by_direct_absorption_percent": 0.0}, "structure": {"cell": {"a": 5.388, "b": 6.99, "c": 10.32, "alpha": 106.65, "beta": 94.03, "gamma": 104.35}, "sites": [["Ca", "2i", 0.0024, 0.0847, 0.3319], ["Ca", "2i", 0.4986, 0.5844, 0.8357], ["Al", "1a", 0, 0, 0], ["Al", "1c", 0, 0.5, 0], ["Ti", "1f", 0.5, 0, 0.5], ["Ti", "1h", 0.5, 0.5, 0.5], ["Si", "2i", 0.023, 0.5902, 0.3353], ["Si", "2i", 0.4725, 0.9066, 0.1526], ["O", "2i", 0.0589, 0.4063, 0.8188], ["O", "2i", 0.1277, 0.8264, 0.442], ["O", "2i", 0.2344, 0.4589, 0.3391], ["O", "2i", 0.2449, 0.5392, 0.628], ["O", "2i", 0.2509, 0.9773, 0.8835], ["O", "2i", 0.26, 0.0385, 0.1486], ["O", "2i", 0.3544, 0.6644, 0.0524], ["O", "2i", 0.3911, 0.2155, 0.4662], ["O", "2i", 0.4447, 0.0977, 0.6926], ["F", "2i", 0.0988, 0.2844, 0.0356]], "relaxed_in": "r²SCAN", "starting_structure": "a calculated one from the Materials Project"}, "ground_state": {"method": "r²SCAN", "program": "dft", "energy_above_hull_meV_per_atom": 3, "magnetic_order": "none"}, "notes_on_the_results": {"notes": ["Every transition is moved up by 1.23 eV, which makes the least direct gap 4.88 eV, as in HSE06. That is also its band gap, to within 0.02 eV.", "The transition across r²SCAN's least direct gap, at a point near k = (0.07, −0.01, 0.14), is weak: its Kane energy 2|p|²/m is 0.22 eV, as a mean over polarisations. The first transition at that point whose mean Kane energy is 1 eV or more lies 1.01 eV higher.", "Some polarisation reaches 1 per μm at 4.88 eV, and at 5.05 eV all of them do, a spread of 0.16 eV. The first polarisation lies at 5° from b and the last at 38° from a, 88° apart.", "Up to 12 eV, the mean ε₂, smoothed by 0.1 eV, has peaks of 2.8 at 5.7 eV and 3.5 at 10.7 eV."]}, "run_times": {"this_property": ["HSE06 single point with band energies (32 atoms, 18 k-points, bands at 9 k-points): 29 s on 16 vCPUs (AMD EPYC).", "r²SCAN single point with independent-particle optics (32 atoms, 60 k-points, 30-point k-mesh for the optics, 217 bands, k·p interpolation between the k-points): 52 s on 16 vCPUs (AMD EPYC).", "r²SCAN single point with independent-particle optics (32 atoms, 60 k-points, 1 k-point for the optics, 81 empty bands): 23 s on 16 vCPUs (AMD EPYC).", "Together these used 28 vCPU-minutes."]}}